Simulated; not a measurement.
{"formula": "SrGaAs", "space_group": "Pnma", "property": "lattice thermal conductivity", "of": {"temperature_K": 600}, "method": {"name": "the phonons' Boltzmann equation with three-phonon, four-phonon and isotope scattering but none by electrons, and wave-like tunnelling between branches, on forces from r²SCAN+rVV10", "program": "The DFT code, phono3py 4.13 and FourPhonon 1.3, with our own scripts for the force constants", "known_error": "In our test of r²SCAN near 300 K on 44 crystals that are bonded in three dimensions, it lay typically 13% above single crystals' measured values and 50% above polycrystals', and one in ten was off by a factor of 2. None of those was a metal or a magnet, or held hydrogen."}, "notes": ["The crystal is taken as perfectly ordered, and any mixing of its elements on one kind of site, as in a solid solution, would usually lower the conductivity, and greatly if their masses differ widely.", "The conductivity is a mean over directions, for the perfect lattice as it is at 0 K, whether or not that survives to this temperature.", "The force constants were fitted to the forces in 118 randomly displaced supercells, without the long-range forces of Born charges, which need a gap.", "The strongest bonds set the cubic forces' share, which says little of a loosely held atom.", "The carriers' medians are weighted by the heat that each mode carries, and that of the free path needn't be the product of the other two. These medians follow whichever modes still carry the heat, so more scattering can raise them.", "Branches are counted from the lowest at each wavevector.", "The phonons' mesh has 637 wavevectors, and a listed mode's share of the heat is that of all its equivalent wavevectors together. The modes nearest Γ also stand for the longer waves that the mesh misses, so their shares, and those of the lowest frequencies, depend on the mesh.", "Tunnelling between branches is in the conductivity, and is left out of the shares of the heat and of the medians.", "The heat capacity and the diffusivity too are the vibrations' alone.", "The supercells' electrons are smeared by 0.2 eV, which weakens any anomaly that comes from the Fermi surface.", "Wavevectors q are in the reciprocal axes of the conventional cell."], "caution": "Some of these results are doubtful; see the notes after them.", "structure": {"cell": {"a": 7.474, "b": 4.648, "c": 8.845}, "sites": [["Sr", "4c", 0.1279, 0.25, 0.1651], ["Ga", "4c", 0.4917, 0.25, 0.9299], ["As", "4c", 0.1611, 0.25, 0.8203]], "relaxed_in": "r²SCAN+rVV10", "starting_structure": "a calculated one from the Alexandria database"}, "values": {"conductivity_W_per_m_K": 1.6, "conductivity_by_axis_W_per_m_K": {"a": 1.4, "b": 2.1, "c": 1.2}, "isotopically_pure_conductivity_W_per_m_K": 1.6, "conductivity_in_100_nm_grains_W_per_m_K": 1.3, "conductivity_by_axis_within_one_100_nm_grain_W_per_m_K": {"a": 1.2, "b": 1.8, "c": 0.98}, "frequency_below_which_heat_is_carried_in_100_nm_grains_cm-1": {"50%": 58, "90%": 128}, "percent_of_heat_by_the_lowest_three_branches_in_100_nm_grains": 55, "lattice_thermal_diffusivity_mm2_per_s": 1.0, "isochoric_heat_capacity_MJ_per_m3_K": 1.6, "heat_carriers": {"median_free_path_nm": 8.7, "median_speed_km_per_s": 2.1, "median_lifetime_ps": 3.9, "percent_of_heat_capacity_that_carries_half_the_heat": 1.9}, "frequency_below_which_heat_is_carried_cm-1": {"50%": 49, "90%": 122}, "percent_of_heat_by_frequency_cm-1": {"0 to 20": 11, "20 to 40": 29, "40 to 60": 20, "60 to 80": 16, "80 to 100": 8, "100 to 120": 5, "120 to 140": 6, "over 140": 4}, "percent_of_heat_by_branch": {"1": 23, "2": 18, "3": 22, "4": 5, "5": 4, "6": 3, "7 to 36": 26}, "modes_that_carry_the_most_heat": [{"branch": 3, "at": "q = (0, 1/13, 0)", "equivalent_wavevectors": 2, "frequency_cm-1": 23, "speed_km_per_s": 4.2, "lifetime_ps": 30, "percent_of_heat": 2.8}, {"branch": 3, "at": "q = (0, 0, 1/7)", "equivalent_wavevectors": 2, "frequency_cm-1": 22, "speed_km_per_s": 4.0, "lifetime_ps": 35, "percent_of_heat": 2.8}, {"branch": 3, "at": "q = (0, 1/13, 1/7)", "equivalent_wavevectors": 4, "frequency_cm-1": 32, "speed_km_per_s": 4.1, "lifetime_ps": 14, "percent_of_heat": 2.2}, {"branch": 1, "at": "q = (0, 1/13, 1/7)", "equivalent_wavevectors": 4, "frequency_cm-1": 17, "speed_km_per_s": 2.1, "lifetime_ps": 45, "percent_of_heat": 1.9}, {"branch": 3, "at": "q = (1/7, 0, 0)", "equivalent_wavevectors": 2, "frequency_cm-1": 24, "speed_km_per_s": 3.8, "lifetime_ps": 20, "percent_of_heat": 1.8}, {"branch": 3, "at": "q = (1/7, 0, 1/7)", "equivalent_wavevectors": 4, "frequency_cm-1": 33, "speed_km_per_s": 3.9, "lifetime_ps": 12, "percent_of_heat": 1.8}, {"branch": 3, "at": "q = (1/7, 1/13, 1/7)", "equivalent_wavevectors": 8, "frequency_cm-1": 41, "speed_km_per_s": 4.0, "lifetime_ps": 6.4, "percent_of_heat": 1.8}, {"branch": 1, "at": "q = (0, 1/13, 0)", "equivalent_wavevectors": 2, "frequency_cm-1": 13, "speed_km_per_s": 2.3, "lifetime_ps": 60, "percent_of_heat": 1.6}], "heat_capacity_weighted_anharmonic_linewidth_percent_of_frequency": 3.8, "cubic_forces_at_classical_thermal_displacements_percent_of_harmonic": 30, "four_phonon_percent_of_heat_carrying_phonons_scattering": 10, "tunnelling_percent_of_conductivity": 12}, "ground_state": {"method": "r²SCAN+rVV10", "program": "dft", "energy_above_hull_meV_per_atom": 19, "magnetic_order": "none"}, "notes_on_the_results": {"notes": ["In r²SCAN+rVV10 the crystal has no gap, or one of under 0.1 eV. Heat that electrons carry, which is most of a good metal's, is left out, and so is their scattering of phonons. In our test, InAs, InSb and black phosphorus, whose calculated gaps are under 0.1 eV, came within 13% of their measured conductivities. Cu, TiC and θ-TaN came within 15% of the lattice's part in published calculations that have that scattering, but W was 4 times as high. Al was about 2 to 3.5 times as high as published even without it. TiN, HfN, TaC and NbC, which were checked for their high values, were 4 to 9 times as high as published lattice parts.", "The conductivity would be 11% higher without four-phonon scattering, and 1% lower in the relaxation-time approximation.", "Our own correction for the longest sound waves, which phono3py's mesh samples poorly, gives 10% of the conductivity.", "The grains' walls are taken to scatter every phonon. The conductivity in grains includes 0.19 W/(m K) of tunnelling, which was calculated again with the walls' scattering added to the modes' widths. The values by axis within one grain include tunnelling.", "Tunnelling isn't calculated again for the mean values without four-phonon scattering and with one isotope of each element, but is held at 0.19 W/(m K).", "By the fitted force constants, the lowest optical mode at Γ is 47 cm⁻¹, moving the atoms mostly along b, with 52% of its kinetic energy on As and 46% on Sr; and the lowest mode of the waves that double the cell, at q = (0, 0, 1/2), is 35 cm⁻¹, moving the atoms mostly along b, with 43% of its kinetic energy on As, 42% on Sr and 15% on Ga. Under 40 cm⁻¹ the fit can be off by tens of cm⁻¹, and can hide a weak instability. A mode can be low because its atoms are heavy, so these shares needn't show which atom is held most loosely.", "A separate calculation of its harmonic spectrum, by frozen waves, found no imaginary mode at its own wavevectors.", "The remaining notes are on the crystal's structure and ground state.", "The ground state's bands, in r²SCAN+rVV10, touch or overlap only slightly, and that functional can close a real gap."]}, "run_times": {"this_property": ["Drawing of randomly displaced supercells: 1 s on 4 vCPUs (AMD EPYC).", "r²SCAN+rVV10 single point, 122 runs: from 16 s (36 atoms, 18 k-points) to 93 s (60 atoms, 40 k-points) on 16 vCPUs (AMD EPYC), summing to 75 min.", "phono3py and FourPhonon, phonon Boltzmann transport with three-phonon scattering and randomly sampled four-phonon processes, after a fit of force constants to given forces (12 atoms, 637 three-phonon q-points): 3.9 min on 16 vCPUs (Intel Xeon).", "Together these used 21 vCPU-hours."]}}